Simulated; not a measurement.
{"material": "amorphous Ge₃₂Sb₂₇Te₂₄Se₁₇", "family": "infrared chalcogenide glasses", "design": {"base": "Ge", "second": "Te", "second_percent": 24, "third": "Sb", "third_percent": 27, "fourth": "Se", "fourth_percent": 17}, "nominal_atomic_percent": {"Ge": 32.0, "Sb": 27.0, "Se": 17.0, "Te": 24.0}, "method": "One cell of this glass, which learned potentials quenched from the melt and DFT then relaxed. One cell's values scatter about the glass's. The melts were cooled under a load, which was chosen to bring six trial glasses near their measured densities. So fast a quench leaves more disorder than a real glass has, and the composition may really crystallise or unmix. VASP then calculated the cells in r²SCAN+rVV10 at one k-point, without spin. A cell counts as relaxed if no force is over 0.15 eV/Å. A learned potential proposes how the ions follow a strain or a field, and directions in which it slides are pinned. That can leave one cell's modulus a fifth too high. The moduli are Voigt's averages, an upper bound. Neighbours are counted within 0.4 Å of the sum of their covalent radii but not across four-membered rings, and their means are over the atoms. The mean bond length averages each kind of bond's median. The formation energy is from the elements' crystals and molecules, whose runs had their own cutoff and k-meshes, with no correction. The electrons' responses are plain r²SCAN's. The spectrum is of independent electrons on a finer mesh, with the empty bands raised by HSE06's shift. Tauc's line is fitted where α is 100,000 to 400,000 per cm. The index is at 1550 nm, from that spectrum alone. The index leaves out the defects' absorption, below the Tauc gap or under 0.25 eV in r²SCAN. A nearly gapless cell's index can be a fifth from the others'.", "check_against_measurements": {"summary": "Against measurements on chalcogenide films and glasses, this method's mean error, and its root-mean-square error in a change, were: density 3% low and 4% (32 cases, and 1 with no value); Young's modulus 14% low and 20% (32 cases); index 7% high and 11% (18 cases); dielectric constant κ 4% high and 24% (8 cases, and 2 with no value); Tauc gap 22% low and 29% (27 cases). Over amorphous materials of all sorts, they were 1% high and 2% for 50 bond lengths, and 1% high and 13% for 53 coordination numbers. Between like materials the Tauc gap did no better than predicting no change. There were too few cases to judge dielectric constant κ. No formation energy or thermal conductivity was compared.", "properties": {"density": {"bar": "met", "least_change_taken_as_resolved": "10%"}, "Young's modulus": {"bar": "missed, with an error in a change of 20%, against a bar of 13% and 44% for predicting no change", "least_change_taken_as_resolved": "22%"}, "refractive index": {"bar": "missed, with an error in a change of 11%, against a bar of 3.5% and 22% for predicting no change", "least_change_taken_as_resolved": "13%"}, "mean bond length": {"bar": "missed, with an error in a change of 2.7% among films, against a bar of 2% and 22% for predicting no change", "least_change_taken_as_resolved": "4%"}, "mean coordination number": {"bar": "missed, with an error in a change of 13% (15% among films), against a bar of 10% and 69% for predicting no change", "least_change_taken_as_resolved": "17%"}}, "failed": {"Tauc gap, between like materials": "an error in a change of 29%, against a bar of 9% and 24% for predicting no change"}}, "atoms_in_the_cell": {"Ge": 33, "Sb": 28, "Se": 17, "Te": 25}, "density_g_per_cm3": 5.519, "youngs_modulus_gpa": 31.135, "mean_coordination": 2.99, "mean_bond_length_angstrom": 2.666, "formation_energy_ev_per_atom": 0.02, "bulk_modulus_gpa": 24.069, "shear_modulus_gpa": 12.121, "failures": [], "structure_from_the_learned_potential": {"cubic_cell_side_angstrom": 14.58, "positions_angstrom": {"Ge": [[10.568, 6.362, 8.374], [12.576, 2.897, 10.995], [14.089, 2.396, 8.996], [1.842, 7.763, 9.948], [10.596, 1.389, 11.066], [11.187, 12.712, 1.621], [0.978, 7.911, 1.266], [3.236, 11.774, 2.252], [11.904, 14.078, 10.308], [12.424, 0.274, 2.306], [13.727, 3.817, 6.953], [6.801, 5.577, 8.277], [8.151, 1.853, 14.143], [13.122, 0.217, 8.31], [6.337, 9.799, 3.673], [6.714, 7.354, 3.167], [4.243, 12.34, 9.19], [8.193, 13.408, 5.237], [11.484, 0.893, 6.498], [9.957, 13.103, 14.027], [0.699, 5.245, 3.767], [14.335, 13.124, 3.45], [1.108, 9.071, 11.999], [9.614, 9.576, 2.071], [5.166, 4.174, 11.307], [10.274, 0.889, 13.447], [4.323, 8.029, 10.039], [11.375, 10.491, 8.192], [12.064, 1.783, 0.305], [10.012, 12.518, 3.826], [10.588, 12.007, 10.016], [2.462, 13.312, 13.688], [6.447, 13.516, 8.479]], "Sb": [[8.372, 3.432, 1.633], [6.33, 9.315, 14.13], [8.364, 2.172, 9.729], [3.804, 12.879, 5.242], [3.062, 2.767, 12.477], [1.982, 13.823, 9.787], [1.05, 8.305, 7.436], [12.487, 9.793, 4.447], [0.81, 10.581, 1.613], [11.173, 4.141, 3.943], [12.202, 10.194, 1.504], [7.42, 11.048, 1.623], [0.262, 12.871, 7.576], [6.879, 1.045, 4.565], [11.142, 4.176, 1.051], [3.285, 1.37, 2.343], [5.578, 6.816, 0.812], [7.674, 3.621, 12.189], [12.962, 6.566, 4.008], [13.32, 2.317, 4.487], [5.515, 14.036, 2.529], [8.21, 4.74, 6.124], [6.174, 0.158, 14.319], [0.917, 11.904, 11.901], [8.134, 5.772, 14.51], [14.246, 5.82, 12.468], [8.146, 9.07, 10.416], [13.195, 13.526, 12.641]], "Se": [[1.53, 0.057, 0.906], [5.094, 4.021, 8.927], [13.441, 8.263, 12.07], [0.307, 3.253, 2.544], [7.677, 12.652, 13.538], [6.56, 0.426, 10.43], [4.163, 11.879, 14.532], [10.705, 8.626, 9.718], [4.03, 9.626, 3.16], [9.306, 7.053, 6.289], [9.613, 10.104, 4.443], [3.685, 0.184, 12.141], [1.334, 5.477, 10.393], [5.206, 6.603, 11.812], [8.225, 11.747, 10.215], [11.971, 5.16, 11.318], [2.339, 6.642, 2.774]], "Te": [[12.273, 12.662, 5.276], [1.387, 0.046, 5.029], [3.184, 6.564, 6.594], [11.043, 3.355, 7.65], [5.937, 5.259, 4.475], [11.327, 11.28, 12.595], [4.616, 10.481, 11.095], [3.218, 10.901, 7.28], [4.627, 2.993, 0.346], [9.38, 14.094, 7.476], [10.044, 1.066, 3.315], [8.511, 5.914, 10.187], [1.936, 4.233, 5.852], [13.216, 6.742, 1.071], [14.04, 2.202, 13.138], [13.864, 10.721, 9.265], [8.943, 8.788, 13.191], [2.096, 2.088, 9.284], [9.258, 6.981, 2.479], [6.615, 11.368, 5.903], [0.778, 10.387, 4.392], [4.904, 0.574, 6.671], [2.447, 7.595, 13.731], [5.89, 8.065, 7.911], [13.412, 6.485, 7.195]]}}, "structure_relaxed_by_dft": {"cubic_cell_side_angstrom": 14.598, "positions_angstrom": {"Ge": [[10.54, 6.491, 8.262], [12.579, 3.014, 11.006], [14.115, 2.394, 9.04], [1.891, 7.839, 9.958], [10.618, 1.454, 11.131], [11.146, 12.573, 1.573], [0.997, 7.994, 1.364], [3.278, 11.636, 2.412], [11.924, 14.145, 10.381], [12.417, 0.104, 2.147], [13.822, 3.715, 6.931], [6.779, 5.606, 8.295], [8.108, 1.866, 14.205], [13.088, 0.251, 8.357], [6.269, 9.707, 3.783], [6.697, 7.252, 3.201], [4.386, 12.329, 9.171], [8.142, 13.474, 5.215], [11.465, 0.989, 6.572], [9.948, 13.126, 14.047], [0.78, 5.109, 3.689], [14.281, 13.264, 3.217], [1.198, 9.164, 12.049], [9.56, 9.55, 2.163], [5.092, 4.24, 11.34], [10.26, 0.928, 13.511], [4.37, 8.081, 10.067], [11.471, 10.59, 8.197], [12.119, 1.781, 0.301], [9.96, 12.688, 3.752], [10.692, 12.048, 10.056], [2.436, 13.284, 13.754], [6.513, 13.633, 8.393]], "Sb": [[8.422, 3.485, 1.678], [6.174, 9.3, 14.163], [8.364, 2.268, 9.844], [3.762, 12.837, 5.099], [2.935, 2.795, 12.42], [2.147, 13.825, 9.858], [1.185, 8.141, 7.331], [12.394, 9.77, 4.574], [0.758, 10.741, 1.923], [11.282, 4.232, 4.072], [12.14, 10.046, 1.566], [7.323, 10.946, 1.662], [0.293, 13.03, 7.629], [6.856, 1.165, 4.563], [11.222, 4.133, 1.196], [3.172, 1.405, 2.323], [5.706, 6.72, 0.757], [7.565, 3.638, 12.306], [13.121, 6.524, 4.057], [13.302, 2.218, 4.549], [5.46, 14.133, 2.603], [8.157, 4.679, 6.171], [6.157, 0.114, 14.405], [0.876, 11.947, 11.885], [8.338, 5.795, 14.514], [14.284, 5.915, 12.525], [8.152, 9.219, 10.338], [13.197, 13.501, 12.724]], "Se": [[1.444, 0.112, 0.821], [5.111, 4.014, 8.957], [13.54, 8.422, 12.194], [0.233, 3.135, 2.493], [7.648, 12.653, 13.645], [6.577, 0.453, 10.42], [4.102, 11.855, 0.031], [10.718, 8.722, 9.655], [4.023, 9.404, 3.039], [9.178, 7.038, 6.195], [9.543, 10.205, 4.487], [3.64, 0.137, 12.184], [1.444, 5.558, 10.511], [5.361, 6.675, 11.792], [8.324, 11.853, 10.194], [12.042, 5.315, 11.279], [2.401, 6.371, 2.526]], "Te": [[12.34, 12.642, 5.134], [1.38, 0.001, 4.887], [3.315, 6.388, 6.574], [11.08, 3.424, 7.731], [5.939, 5.049, 4.356], [11.322, 11.256, 12.651], [4.827, 10.503, 11.108], [3.139, 10.974, 7.332], [4.422, 3.062, 0.28], [9.306, 14.231, 7.438], [10.035, 0.913, 3.129], [8.604, 5.921, 10.11], [1.993, 4.085, 5.794], [13.249, 6.74, 1.102], [14.069, 2.338, 13.14], [14.043, 10.765, 9.128], [8.794, 8.957, 13.131], [2.131, 2.057, 9.275], [9.274, 6.966, 2.535], [6.568, 11.437, 5.943], [0.706, 10.044, 4.633], [4.918, 0.667, 6.603], [2.501, 7.761, 13.81], [5.813, 8.068, 7.85], [13.544, 6.383, 7.263]]}}, "run_times": ["melt and quench on a learned NEP in LAMMPS, and an anneal on PET-MAD-S 1.6, 6 runs (97 to 103 atoms): 1,117 to 1,240 s each on 4 vCPUs (AMD EPYC).", "r²SCAN+rVV10 relaxation in VASP, 6 runs (97 to 103 atoms): 322 to 1,693 s each on 16 vCPUs (AMD EPYC).", "r²SCAN response to a field in VASP, 3 runs (97 to 103 atoms): 3,188 to 6,381 s each on 16 vCPUs (AMD EPYC).", "r²SCAN+rVV10 elastic constants in VASP, 6 runs (97 to 103 atoms): 808 to 1,514 s each on 16 vCPUs (AMD EPYC, Intel Xeon).", "HSE06 levels in VASP, 4 runs (97 to 103 atoms): 166 to 208 s each on 16 vCPUs (AMD EPYC, Intel Xeon).", "r²SCAN optical spectrum in VASP, 4 runs (97 to 103 atoms): 526 to 618 s each on 16 vCPUs (AMD EPYC, Intel Xeon).", "r²SCAN+rVV10 force constants in VASP, 2 runs (103 atoms): 636 to 712 s each on 16 vCPUs (AMD EPYC).", "r²SCAN response to a field in VASP, with no result: 6,693 s on 16 vCPUs (AMD EPYC)."]}